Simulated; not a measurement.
{"formula": "MnRh3Ir12", "space_group": "P4/mmm", "property": "magnetic ground state among collinear orders", "method": {"name": "r²SCAN", "program": "dft", "known_error": "On metals of V to Ni other than oxides and halides in our tests, it told rightly whether a magnet has a net moment or is an antiferromagnet in 82 of 96, made strong magnets' net moments 14% too large on average, and gave moments to 13 of 22 that have no magnetic order. Its competing phases and elements may have used any of our builds. Put on one zero, their energies agreed within 0.13 meV per atom in nine of ten, but about one magnetic run in fifty ended in another state."}, "notes": ["The moments are spins alone, and a site's is that within a sphere whose radius is about 0.4 of its atom's shortest bond.", "A label such as Rh2 counts that element's sites, in the structure's order.", "The values with spin–orbit coupling rest on a further run, with no atom moved and the spins started along c. All the others leave it out.", "Plain r²SCAN's moments in the antiferromagnetic metals that we tested were about right where the measured ones are large, but 1 to 2 μB too high where those are about 2 μB or less. Plain r²SCAN also gives moments, small or large, to many metals that have no magnetic order."], "caution": "Some of these results are doubtful; see the notes after them.", "structure": {"cell": {"a": 3.829, "c": 15.324}, "sites": [["Mn", "1a", 0, 0, 0], ["Rh", "1b", 0, 0, 0.5], ["Rh", "2g", 0, 0, 0.2506], ["Ir", "1c", 0.5, 0.5, 0], ["Ir", "1d", 0.5, 0.5, 0.5], ["Ir", "2h", 0.5, 0.5, 0.2492], ["Ir", "4i", 0, 0.5, 0.1245], ["Ir", "4i", 0, 0.5, 0.3747]], "relaxed_in": "r²SCAN", "starting_structure": "a calculated one from the Alexandria database"}, "values": {"magnetic_order": "antiferromagnetic", "kind_of_order_is_decided_in_this_method": true, "net_moment_μB_per_formula_unit": 0.0, "site_moments_μB": {"Mn": [3.37, -3.37], "Rh2": [0.21, -0.21], "Ir1": [0.14, -0.14], "Ir3": [0.09, -0.09], "Ir4": [0.18, -0.18], "Ir5": [0.04, -0.04]}, "with_spin_orbit": {"sizes_of_spin_moments_μB": {"Mn": 3.4, "Rh": {"from": 0.0, "to": 0.17}, "Ir": {"from": 0.0, "to": 0.15}}}, "without_it_on_the_same_k_points": {"sizes_of_spin_moments_μB": {"Mn": 3.39, "Rh": {"from": 0.0, "to": 0.19}, "Ir": {"from": 0.0, "to": 0.17}}}, "list_of_orders": [{"order": "the ground state's order (spins opposed in none of the Mn–Mn pairs at 3.83 Å and all at 15.32 Å)", "energy_meV_per_magnetic_atom": -19.4}, {"order": "parallel spins", "energy_meV_per_magnetic_atom": 0}, {"order": "spins opposed in half of the Mn–Mn pairs at 3.83 Å and all at 15.32 Å", "energy_meV_per_magnetic_atom": 19.9}, {"order": "spins opposed in half of the Mn–Mn pairs at 3.83 Å and none at 15.32 Å", "energy_meV_per_magnetic_atom": 51}, {"order": "spins opposed in all of the Mn–Mn pairs at 3.83 Å and all at 15.32 Å", "energy_meV_per_magnetic_atom": 63}]}, "ground_state": {"method": "r²SCAN", "program": "dft", "energy_above_hull_meV_per_atom": 22}, "notes_on_the_results": {"notes": ["By their coarse meshes of k-points, the list's energies can be several meV off.", "Spins are parallel out to 13.80 Å, and opposed in 1/3 of the Mn–Mn pairs at 15.32 Å and in half at 15.79 Å. The spins form alternating (001) layers, 15.3 Å apart.", "This is the lowest state found from six collinear starts. The list's distances and energies, per Mn, are from rougher runs with fewer k-points, on the structure relaxed from parallel spins. With the full k-points, and relaxed only where that promised a gain, this state lies 17.6 meV per Mn below parallel spins. Relaxing this order promised next to no gain, so its structure is the one to which the parallel start relaxed. The list leaves out further states, from +76 up."]}}